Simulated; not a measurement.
{"formula": "Ce3Ga3Ge2O10S3", "space_group": "P-62c", "property": "relaxed structure and ground state", "method": {"name": "AM05", "program": "VASP 6.6.1", "in_general": "The crystal is relaxed with density functional theory in VASP, a plane-wave PAW code, using AM05, a GGA functional, with spin. DFT starts from a learned potential's guess (PET-MAD or PET-OMat) where that lies near the starting structure, and from the starting structure too where the guess goes far. A few collinear magnetic orders are tried wherever a moment survives, and the relaxation keeps the starting symmetry unless such an order lowers it. All this is at 0 K, for perfectly ordered crystals, without zero-point energy, spin–orbit coupling, a Hubbard U or long-range dispersion forces. VASP gives the energies, forces and stresses, and our own optimiser moves the atoms and the cell, with the stress corrected for the finite cutoff.", "caveats": ["The ground state's runs didn't search the filling of the open d or f shell, so a state of lower energy, perhaps with a gap, may have been missed.", "The starting structure is from Yan et al., Dalton Transactions, 2025, doi:10.1039/d5dt01100k."]}, "notes": ["Ce's 4f electrons are in the valence. Functionals often place such levels poorly, and we haven't tested AM05 on them."], "caution": "Some of these results are doubtful; see the notes after them.", "structure": {"cell": {"a": 10.099, "c": 7.343}, "sites": [["Ce", "6h", 0.0267, 0.383, 0.25], ["Ga", "6g", 0.8095, 0, 0], ["Ge", "4f", "1/3", "2/3", 0.0075], ["O", "2c", "1/3", "2/3", 0.25], ["O", "6g", 0.1784, 0, 0], ["O", "12i", 0.1586, 0.5035, 0.5374], ["S", "6h", 0.0212, 0.6917, 0.25]], "relaxed_in": "AM05", "starting_structure": "a measured one, from a paper's table", "before_relaxation": {"space_group": "P-62c", "cell": {"a": 10.099, "c": 7.474}, "sites": [["Ce", "6h", 0.0232, 0.3805, 0.25], ["Ga", "6g", 0.8097, 0, 0], ["Ge", "4f", "1/3", "2/3", 0.0131], ["O", "2c", "1/3", "2/3", 0.25], ["O", "6g", 0.177, 0, 0], ["O", "12i", 0.1599, 0.5038, 0.5337], ["S", "6h", 0.014, 0.6902, 0.25]]}}, "values": {"volume_Å3_per_atom": 15.44, "density_g_per_cm3": 5.28, "band_gap_eV": 0.0, "magnetic_order": "ferromagnetic", "net_spin_moment_μB_per_formula_unit": 3.0, "largest_atomic_spin_moment_μB": 0.9}, "notes_on_the_results": {"notes": ["Relaxed Ce₃Ga₃Ge₂O₁₀S₃: space group P-62c, 42 atoms in the primitive cell, 15.44 Å³ per atom, 5.28 g/cm³", "Neighbours: Ce has 7 O at 2.32 to 2.99 Å and 2 S at 3.15 Å [1 more S at 3.86 Å]. Ga has 2 O at 1.87 Å (113° apart) and 2 S at 2.26 Å [GaO₂S₂ tetrahedron, angles 104 to 113°]. Ge has 4 O (3 at 1.74 and 1 at 1.78 Å) [GeO₄, with angles of 101 and 117°]. O1 has 2 Ge at 1.78 Å (180° apart) and 3 Ce at 2.99 Å. O2 has 2 Ga at 1.87 Å (127° apart) and 2 Ce at 2.68 Å. O3 has 1 Ge at 1.74 Å and 2 Ce at 2.32 and 2.47 Å. S has 2 Ga at 2.26 Å (109° apart) and 2 Ce at 3.15 Å. The shortest Ga–Ga distance is 3.33 Å, Ce–Ge 3.48 Å, Ge–Ge 3.56 Å, Ce–Ga 3.62 Å and Ce–Ce 3.70 Å.", "Elemental O couldn't be calculated in AM05, so there is no formation energy.", "Elemental S couldn't be calculated in AM05, so there is no formation energy.", "Magnetism: undecided, since a doubled cell would be over our limit of 80 atoms, and so no order that alternates from cell to cell was tried. The results here are for the lowest order that was found without doubling the cell, which is ferromagnetic, with a net moment of 3.00 μB per formula unit (μ₀M = 0.108 T). There too, the lowest states are too close to rank with confidence. The moments within atomic spheres, whose radii are about 0.4 of each atom's shortest bond and so grow with it, are Ce 0.90 μB.", "This is the lowest state found from five collinear starts. On the structure relaxed from parallel spins, rougher runs with fewer k-points give the states these energies in meV per Ce, by the share of Ce–Ce pairs that are opposed: parallel, 0; none at 3.70 Å and 2/3 at 5.17 Å, +2.9; 2/3 at 3.70 Å and 2/3 at 5.17 Å, +28; all at 3.70 Å and none at 5.17 Å, +38. With the full k-points, and relaxed only where that promised a gain, the best other state lies 3.0 meV per Ce higher. The list leaves out the state without moments, which lies at +180.", "Band gap (AM05): none, or under 0.05 eV. Its Fermi level lies about 0.2 eV above a gap of about 3.0 eV, with 6 electrons between them for every 42 atoms. The density of states at the Fermi level, averaged over about 0.1 eV, is 1.29 per eV per atom. Its spin polarisation is 100%, in favour of the majority spin. It is on the verge of being a half-metal, and isn't counted as one: the minority spin has a gap of 3.22 eV, with the Fermi level within 0.05 eV of its upper edge."]}, "run_times": {"this_calculation": ["The learned potential PET-MAD, first guess at the structure, which DFT may not use (42 atoms): 15 s on 4 vCPUs (AMD EPYC).", "VASP, AM05 single point, 8 runs (42 atoms): from 3.6 min (12 k-points, spin-polarised, light settings) to 5.6 h (96 k-points, spin-polarised) on 32 vCPUs, summing to 12 h.", "The learned potential PET-OMat, finite-difference Hessian to precondition DFT's relaxation (42 atoms): 11 s on 4 vCPUs (AMD EPYC).", "VASP, AM05 relaxation (42 atoms, 36 k-points, spin-polarised, 4 steps): 93 min on 32 vCPUs (AMD EPYC).", "VASP, AM05 single point with band energies (42 atoms, 96 k-points, bands at 56 k-points, spin-polarised): 31 min on 32 vCPUs (Intel Xeon).", "Together these used 456 vCPU-hours."]}}